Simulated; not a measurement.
{"formula": "CdSiP2", "space_group": "I-42d", "property": "the electronic and static permittivities, Born charges and optical vibrations at Γ", "method": {"name": "the dielectric response, starting from the crystal as relaxed in r²SCAN+D4", "program": "our DFT code", "run_in": "r²SCAN+D4", "as_run": ["Our DFT code calculated the response to a field by perturbation theory in r²SCAN, and the vibrations at Γ from displacements in r²SCAN+D4, for the relaxed crystal."], "by_quantity": ["birefringence: r²SCAN, of the electrons alone, at long wavelengths; in size", "electronic permittivity: r²SCAN", "refractive index: r²SCAN, of the electrons alone, at long wavelengths"], "in_general": "Perturbation theory gives the electronic permittivity and, except in most magnets, the Born charges. Where it can't take the ground state's functional, another stands in. Harmonic vibrations give the ions' part. Against measurements, r²SCAN's electronic permittivity was typically 5% off (HSE06's 2%), at worst 31% high or 66% low, and the top frequency 3%. Across 120 crystals, r²SCAN's static permittivity was typically 4% off below 20, and 21% above. Our DFT code gives the electrons' response and force constants. A repeat uses VASP. Our own scripts take slopes where runs give only forces or Berry phases, impose symmetry and sum rules, find the modes, and apply Gonze and Lee's formulas."}, "notes": ["Our DFT code calculated the response to a field by perturbation theory in r²SCAN, and the vibrations at Γ from displacements in r²SCAN+D4, for the relaxed crystal."], "structure": {"cell": {"a": 5.676, "c": 10.436}, "sites": [["Cd", "4a", 0, 0, 0], ["Si", "4b", 0, 0, 0.5], ["P", "8d", 0.2959, 0.25, 0.125]], "relaxed_in": "r²SCAN+D4", "starting_structure": "a calculated one from the Open Quantum Materials Database"}, "values": {"electronic_permittivity": "9.58 (in r²SCAN)", "static_permittivity": 12.0, "refractive_index": "3.095 (in r²SCAN)", "birefringence": "0.048 (in r²SCAN)", "lowest_optical_vibration_at_Γ_in_cm⁻¹": 69, "highest_vibration_at_Γ_without_the_longitudinal_shift_in_cm⁻¹": 485, "highest_vibration_at_Γ_with_the_longitudinal_shift_in_cm⁻¹": 510}, "notes_on_the_results": {"notes": ["Electronic permittivity ε∞, with the ions held: 9.68 in the plane of a and b and 9.38 along c, with a mean of 9.58. Well below the gap and above the vibrations, the mean gives a refractive index of 3.095, and the birefringence is 0.048, with the lower index for a field along c.", "Born charges in e, as means over directions: Cd +1.98 (principal values +1.66, +2.15 and +2.15), Si +2.35, P −2.17 (principal values −2.51, −2.15 and −1.84).", "Static permittivity, with the ions free and the cell held: 12.2 in the plane of a and b and 11.6 along c, with a mean of 12.0. Of the 2.42 that the ions add to the mean, 0.59 comes from the vibration at 485 cm⁻¹ (kinetic energy 53% Si and 47% P), 0.51 from that at 155 cm⁻¹ (35% Cd, 34% P and 31% Si) and 0.38 from that at 299 cm⁻¹ (85% P). The polar vibrations' mean frequency, weighted by what each adds and taken over inverse squares, is 239 cm⁻¹. That leaves out those under 111 cm⁻¹, which together add only 0.03.", "Optical vibrations at Γ, without the longitudinal shift, in cm⁻¹: 69* (×2), 88, 111*, 155* (×2), 252* (×2), 284* (×2), 299, 299*, 317, 327, 388, 449, 453* (×2), 485* (×2), 485*. Those marked * are infrared-active. The lowest one's kinetic energy is 83% Cd and 15% P, and the highest one's 55% P and 45% Si. With the field that a long polar wave brings, the highest frequency in any direction is 510 cm⁻¹, and that vibration's kinetic energy is 54% Si and 45% P."]}, "run_times": {"this_calculation": ["Our DFT code, r²SCAN+D4 finite-difference Γ-point phonons with their ground state (8 atoms, 5×5×5 k-mesh): 20 s on 16 vCPUs (AMD EPYC).", "Our DFT code, r²SCAN DFPT permittivity and Born charges with their ground state (8 atoms, 5×5×5 k-mesh, 5×5×5 k-mesh for the density and further k-points of its own for the field's response): 12 s on 16 vCPUs (AMD EPYC).", "Together these used 8.5 vCPU-minutes."]}}